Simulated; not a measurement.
{"formula": "Rh3AuZn4", "space_group": "Pmmm", "property": "Bader charges", "method": {"name": "r²SCAN, with Bader's analysis of the density", "program": "our DFT code", "known_error": "In our tests on over 100 crystals, our DFT code's and VASP's mean charges of an element differed by 0.01 e in the median, and by about 0.3 e at most, in perchlorates, where our DFT code's match a calculation with all the electrons."}, "notes": ["Sites are numbered by element in the order of the structure's list, and are given only where an element's atoms differ by 0.05 e or more.", "A Bader charge is not an oxidation state: in a salt it's usually smaller, and in an alloy it also counts how the atoms share the space.", "Our own script averages the atoms' charges, and gives any maximum of the density on a bond between two like atoms of a non-metal or metalloid to those atoms.", "Electrons between the atoms, as in an electride, count as an atom's unless the density has a maximum there.", "The values leave out spin–orbit coupling."], "values": {"mean_charges_e": {"Rh": -0.48, "Au": -0.57, "Zn": 0.5}, "charges_of_unlike_sites_e": {"Zn1": 0.47, "Zn2": 0.55, "Zn3": 0.5}, "mean_basin_volumes_Å3": {"Rh": 16.5, "Au": 18.3, "Zn": 10.6}}, "structure": {"cell": {"a": 3.117, "b": 4.202, "c": 8.41}, "sites": [["Rh", "1a", 0, 0, 0], ["Rh", "2r", 0, 0.5, 0.2542], ["Au", "1c", 0, 0, 0.5], ["Zn", "1f", 0.5, 0.5, 0], ["Zn", "1h", 0.5, 0.5, 0.5], ["Zn", "2s", 0.5, 0, 0.2382]], "relaxed_in": "r²SCAN", "starting_structure": "a calculated one from the Alexandria database"}, "ground_state": {"method": "r²SCAN", "program": "our DFT code", "energy_above_hull_meV_per_atom": 7, "magnetic_order": "none"}, "run_times": {"this_property": ["Our DFT code, r²SCAN single point with Bader charges (8 atoms, 792 k-points): 36 s on 4 vCPUs (AMD EPYC)."]}}